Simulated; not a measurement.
{"formula": "Ba2InAlO5", "space_group": "P6_3/mmc", "property": "electronic permittivity and Born charges", "method": {"name": "HSE06 perturbation theory, with the ions held, on the structure from r²SCAN", "program": "dft", "known_error": "In our tests of HSE06 on 19 crystals without moments, the electronic permittivity was typically 2% from the measured one, and at worst 35% too low."}, "notes": ["The indices and the reflectance, at normal incidence, hold well below the gap and above the vibrations, and the polarisability is by Clausius and Mossotti's relation. A single permittivity is a mean over directions, and the single index and the reflectance follow from the mean electronic permittivity. The principal indices are listed lowest first, and the birefringence is their spread.", "Tensors have x along a and y in the plane of a and b, and a Born tensor is that of the atom at its site's listed position, with a row for each direction of the field. An element's sites are numbered in the structure's order.", "The remaining notes are on the crystal's structure and ground state.", "A real form can lie above another if it is made at high pressure or temperature. DFT can also misrank two forms, as r²SCAN puts rutile above anatase, and hcp Co above bcc.", "The gap of an oxide of Zn, Cd, In or tetravalent Sn in r²SCAN is often half the real one."], "caution": "Some of these results are doubtful; see the notes after them.", "values": {"electronic_permittivity": 3.35, "refractive_index": 1.83, "principal_refractive_indices": [1.83, 1.83, 1.834], "birefringence": 0.004, "reflectance_below_the_gap": 0.086, "electronic_polarisability_Å3_per_formula_unit": 15.4, "electronic_permittivity_tensor": [[3.35, 0, 0], [0, 3.35, 0], [0, 0, 3.36]], "born_charges_e": [{"site": "Ba1", "mean": 2.63, "tensor": [[2.92, 0, 0], [0, 2.92, 0], [0, 0, 2.07]]}, {"site": "Ba2", "mean": 2.8, "tensor": [[2.15, 0, 0], [0, 2.15, 0], [0, 0, 4.1]]}, {"site": "Ba3", "mean": 2.56, "tensor": [[2.8, 0, 0], [0, 2.8, 0], [0, 0, 2.09]]}, {"site": "In", "mean": 3.19, "tensor": [[3.3, 0, 0], [0, 3.3, 0], [0, 0, 2.97]]}, {"site": "Al", "mean": 2.54, "tensor": [[2.42, 0, 0], [0, 2.42, 0], [0, 0, 2.79]]}, {"site": "O1", "mean": -2.09, "tensor": [[-1.48, 0, 0], [0, -1.48, 0], [0, 0, -3.32]]}, {"site": "O2", "mean": -2.29, "tensor": [[-2.04, 0, 0], [0, -2.82, 0.19], [0, 0.12, -2.01]]}, {"site": "O3", "mean": -2.18, "tensor": [[-1.87, 0, 0], [0, -2.58, 0.21], [0, 0.24, -2.08]]}]}, "structure": {"cell": {"a": 5.86, "c": 19.765}, "sites": [["Ba", "2a", 0, 0, 0], ["Ba", "2c", "1/3", "2/3", 0.25], ["Ba", "4f", "1/3", "2/3", 0.6057], ["In", "4f", "1/3", "2/3", 0.0667], ["Al", "4e", 0, 0, 0.1631], ["O", "2b", 0, 0, 0.25], ["O", "6g", 0.5, 0, 0], ["O", "12k", 0.1633, 0.3266, 0.1338]], "relaxed_in": "r²SCAN", "starting_structure": "a measured one from the Crystallography Open Database"}, "ground_state": {"method": "r²SCAN", "program": "dft", "energy_above_hull_meV_per_atom": 18, "magnetic_order": "none"}, "notes_on_the_results": {"notes": ["The structure's stability wasn't tested in HSE06. In r²SCAN a vibration at Γ is imaginary, at 96i cm⁻¹.", "The remaining notes are on the crystal's structure and ground state.", "The crystal lies 18 meV per atom above another structure of this formula, one built by analogy with a form of Ba₂InGaO₅, in space group Imma."]}, "run_times": {"this_property": ["HSE06 single point (36 atoms, 9 k-points): 22 s on 16 vCPUs (AMD EPYC).", "HSE06 DFPT permittivity and Born charges with their ground state (36 atoms, 9 k-points): 6.1 min on 32 vCPUs (AMD EPYC).", "Together these used 3.3 vCPU-hours."]}}